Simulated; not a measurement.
{"molecule": "AlH3(py)", "what": "The cross section and rate for the ionisation of trihydrido(pyridine)aluminium by electrons, with its polarisability, in the gas", "formula": "C5H8AlN", "ligands": {"py": "pyridine"}, "about": "Each species is calculated as one molecule in vacuum, in its lowest form found. Molecules are chosen to fill series, and some have never been made.", "series": ["The ions of MH3(py), in the gas", "The ions of Al(py)X3, in the gas", "The ions of AlH3L (L neutral), in the gas"], "method": {"structure": "The lowest form found of the neutral, a singlet, from starts that the learned potential OrbMol-v2 proposed. It was relaxed in ωB97X-D3(BJ), in PySCF.", "cross_section": "The binary-encounter-Bethe (BEB) model of Kim and Rudd (Phys. Rev. A 50, 3954), a formula with no fitted constant, on the binding and kinetic energies of Hartree–Fock orbitals from PySCF 2.15.1. Those are in def2-TZVP. The level with the largest share (97%) of the orbital that ωB97X-D3(BJ)'s ion lacks is moved to ωB97M-V's vertical ionisation energy, as is any that lies above that, and the others keep Hartree–Fock's energies, which are often too deep. The rates depend strongly on those levels, so they're rougher than the peak. It's the total over all the ions that a collision gives, but leaves out excitation followed by autoionisation. Orbitals of like energies are listed together. Atoms beyond Ne have that basis uncontracted, and SBKJC core potentials, after Huo and Kim (Chem. Phys. Lett. 319, 576). Ionisation from those cores is left out.", "on_G₀W₀'s_levels": "The same sum, on ωB97X-D3(BJ)'s orbitals in that basis, with their binding energies from PySCF's G₀W₀ (density-fitted, by analytic continuation), and with no level moved. Each estimates a band of the photoelectron spectrum, without spin–orbit coupling, though beyond about 20 eV a real band often breaks up into satellites. Levels that DFT puts deeper than 40 eV only keep DFT's energies, and are marked so. A level's make-up is Löwdin's, in the free atoms' orbitals.", "dipole_and_polarisability": "ωB97M-V without its VV10 term, in PySCF, with all electrons in x2c-TZVPPall and diffuse functions. The polarisability is the electronic part alone, from the dipole in small static fields."}, "checks_against_measurements": ["On 13 measured peak cross sections of main-group molecules (etchants, CO2 and halides of Si, Ga, Ge and Sn), BEB on Hartree–Fock's levels is off by a mean of 1.54 Å² (20.6%), and it misses the limits that were set beforehand (20% in values, 50% in their differences, and 85% of those with the right sign). Its mean signed error is -9.8%, and its largest is 3.71 Å². Its differences between related molecules are 38% off, and 10 of the 11 that are clearly not zero have the right sign. On those 13, BEB on G₀W₀'s levels is off by 22.7%, and misses the limits too. On 7 more (alcohols, oxides of nitrogen and C2H2), which are too few to judge, the two are off by 12.5% and 20.6%, or 16.1% and 19.5% with a rough value for SiMe4.", "The rates, and the cross sections away from the peak, aren't checked.", "On 240 measured photoelectron bands up to 20 eV, of 50 small closed-shell molecules with no metal (matched in order), G₀W₀ is off by a mean of 0.24 eV (1.6%) and at most 1.0 eV, which passes the limit of 3% that was set beforehand. On 58 measured first bands of closed shells, many with heavy atoms, G₀W₀ is off by a mean of 0.15 eV (1.3%) and at most 0.5 eV, which passes the limit of 3% that was set beforehand. Radicals' aren't checked.", "On 16 measured polarisabilities (of hydrides, halides, three metallocenes and OsO4), ωB97M-V is off by a mean of 0.31 Å³ (3.6%), which passes the limit of 6% that was set beforehand, as do its trends. It had no case like this one, so this counts as unchecked."], "vertical_ionisation_energy_eV": {"ωB97M-V": 9.47, "PBE0-D3(BJ)": 9.2, "r²SCAN-D4": 9.05, "B2GP-PLYP-D3(BJ)": 9.4, "CCSD(T)": 9.58}, "Hartree–Fock_orbitals_[binding_eV,kinetic_eV,electrons]": [[10.1, 14.7, 2, "moved to the ionisation energy"], [10.4, 14.3, 2], [10.6, 27.3, 2], [11.9, 29.9, 2], [12.7, 25.8, 2], [14.7, 31.0, 2], [15.3, 38.4, 2], [16.3, 29.3, 2], [17.5, 33.7, 4], [18.8, 35.2, 2], [19.3, 42.3, 2], [21.0, 27.3, 2], [24.6, 42.3, 4], [29.4, 44.1, 2], [30.8, 44.2, 2], [35.9, 49.5, 2], [307.6, 435.9, 10], [425.4, 601.9, 2]], "BEB_cross_section_Å²": {"10 eV": 0.119, "12 eV": 1.06, "15 eV": 3.0, "20 eV": 6.3, "30 eV": 11.2, "50 eV": 15.0, "70 eV": 15.7, "100 eV": 15.1, "200 eV": 11.8, "500 eV": 6.82, "1000 eV": 4.12}, "its_peak": {"eV": 70, "Å²": 15.7}, "BEB_rate_coefficient_for_Maxwellian_electrons_m³_per_s": {"kT = 2 eV": {"value": 5.2e-16, "with_the_methods'_highest_and_lowest_ionisation_energies": [5.1e-16, 6e-16]}, "kT = 3 eV": {"value": 3.9e-15, "with_the_methods'_highest_and_lowest_ionisation_energies": [3.9e-15, 4.3e-15]}, "kT = 5 eV": {"value": 2.4e-14, "with_the_methods'_highest_and_lowest_ionisation_energies": [2.3e-14, 2.5e-14]}, "kT = 10 eV": {"value": 1.2e-13, "with_the_methods'_highest_and_lowest_ionisation_energies": [1.1e-13, 1.2e-13]}}, "on_G₀W₀'s_levels": {"G₀W₀_levels_[binding_eV,kinetic_eV,electrons,make-up]": [[9.8, 14.0, 2, "66% H 1s, 28% Al 3p"], [10.0, 13.1, 2, "66% H 1s, 30% Al 3p"], [10.8, 30.9, 2, "97% C 2p"], [11.7, 30.9, 2, "37% H 1s, 28% N 2p"], [11.8, 32.9, 2, "68% C 2p, 26% N 2p"], [13.6, 27.9, 2, "35% C 2p, 33% H 1s"], [14.1, 39.1, 2, "61% C 2p, 29% H 1s"], [15.0, 30.6, 2, "60% C 2p, 35% N 2p"], [16.0, 34.0, 4, "56% C 2p, 22% H 1s"], [17.2, 35.9, 2, "41% C 2p, 38% H 1s"], [17.4, 42.6, 2, "75% C 2p"], [19.0, 27.3, 2, "51% C 2p, 23% H 1s"], [21.7, 43.1, 4, "42% C 2p, 29% C 2s"], [25.4, 45.1, 2, "59% C 2s"], [26.4, 45.3, 2, "55% C 2s, 26% C 2p"], [30.5, 50.1, 2, "38% N 2s, 32% C 2s"], [281.4, 435.4, 10, "99% C 1s", "DFT's"], [394.1, 601.3, 2, "100% N 1s", "DFT's"]], "BEB_cross_section_Å²": {"10 eV": 0.0499, "12 eV": 1.08, "15 eV": 3.23, "20 eV": 7.06, "30 eV": 12.4, "50 eV": 16.5, "70 eV": 17.2, "100 eV": 16.4, "200 eV": 12.8, "500 eV": 7.38, "1000 eV": 4.45}, "its_peak": {"eV": 69, "Å²": 17.2}, "BEB_rate_coefficient_for_Maxwellian_electrons_m³_per_s": {"kT = 2 eV": 5.5e-16, "kT = 3 eV": 4.3e-15, "kT = 5 eV": 2.6e-14, "kT = 10 eV": 1.3e-13}, "agreement": "Its first level, at 9.77 eV, is 3% above ωB97M-V's vertical ionisation energy. Its peak is 10% above that on Hartree–Fock's levels, and its rate at kT = 3 eV is 8% above theirs."}, "in_ωB97M-V": {"dipole_moment_D": 7.38, "mean_polarisability_Å³": 14.4}, "atoms_in_ωB97X-D3(BJ)_Å": "Al 0.000 0.000 0.000; H -0.064 -1.566 -0.340; H -1.400 0.786 0.018; H 1.303 0.778 -0.524; C -0.600 0.069 2.889; C -0.371 -0.007 4.259; C 0.936 -0.196 4.709; C 1.966 -0.303 3.773; C 1.650 -0.217 2.423; N 0.393 -0.038 1.998; H -1.598 0.222 2.471; H -1.206 0.084 4.956; H 1.150 -0.258 5.779; H 3.003 -0.450 4.082; H 2.411 -0.286 1.642", "run_times": ["ωB97X-D3(BJ) relaxations of a neutral species, with its vibrations, and its single points in four functionals and with spin–orbit coupling, and its ions at that structure, its Hartree–Fock orbitals and its dipole in small fields, in PySCF (15 atoms): 868 s on 8 vCPUs (AMD EPYC).", "ωB97X-D3(BJ) single points of a neutral and its cation, with the neutral's Hartree–Fock orbitals and G0W0 levels, in PySCF (15 atoms): 104 s on 4 vCPUs (Intel Xeon)."]}